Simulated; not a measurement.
{"formula": "Y4Mg3Ni", "space_group": "P4/mmm", "property": "a calculation that gave no result", "of": {"calculation": "magnetocrystalline anisotropy", "settings": {"functional": "r2SCAN", "self-consistent": false}}, "method": {"name": "magnetocrystalline anisotropy, for the crystal as relaxed in r²SCAN", "program": "dft"}, "caution": "The crystal's structure or ground state is in some doubt; see the notes after the results.", "structure": {"cell": {"a": 3.565, "c": 15.973}, "sites": [["Y", "2g", 0, 0, 0.1319], ["Y", "2g", 0, 0, 0.4009], ["Mg", "1c", 0.5, 0.5, 0], ["Mg", "2h", 0.5, 0.5, 0.2635], ["Ni", "1d", 0.5, 0.5, 0.5]], "relaxed_in": "r²SCAN", "starting_structure": "a calculated one from the Alexandria database"}, "ground_state": {"method": "r²SCAN", "program": "dft", "energy_above_hull_meV_per_atom": 37, "magnetic_order": "ferromagnetic", "kind_of_order_is_decided_in_this_method": false}, "notes_on_the_results": {"notes": ["The anisotropy is not settled, since the spins' response to spin–orbit coupling could not be solved.", "The remaining notes are on the crystal's structure and ground state.", "The magnetic order is undecided, since the lowest states are too close to rank with confidence. DFT often gives a metal weak moments that the real one lacks, so this one's may not be real."]}, "run_times": {"this_calculation": ["r²SCAN single point with force-theorem magnetic anisotropy, stopped by an error (8 atoms, 363 k-points, spin-polarised): 38 s on 16 vCPUs (Intel Xeon)."]}}